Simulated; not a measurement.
{"material": "TaPd₃ on ZnO(0001)", "family": "contacts to zinc oxide and gallium oxide", "design": {"semiconductor": "ZnO", "face": "(0001)", "contact": "TaPd3"}, "name": "TaPd₃ on ZnO(0001)", "semiconductor": "ZnO", "semiconductor_face": "(0001)", "contact": "TaPd3", "contact_structure": "relaxed from COD 1523443", "contact_space_group": "I4/mmm", "spin": "none, so any magnetic order is left out", "terminating_element": null, "segregated_element": null, "method": "Periodic cells of alternating semiconductor and contact, each with two interfaces and its own orientation of the contact, which takes the strain. The learned potential PET-MAD chose each cell's endings and arrangement. Our DFT code then relaxed all but the semiconductor's middle in r²SCAN (PAW, 480 eV). A barrier joins r²SCAN's Fermi level to the bulk's HSE06 band edges through the electrostatic potential in that middle, with spin–orbit coupling in the valence edge. It is the named face's, and the interface energy is the mean of that face's and the opposite one's. The interface energy is against the bulk semiconductor and the strained contact, whose strain energy is the learned potential's, at the chemical potentials given, which are in the middle of any range that is left free, and against the pure element for any added atoms. That with no reservoir has each cell at the potentials that favour it least, of those that the two crystals allow. A relaxation has settled once its forces are under 0.12 eV/Å and the next step promises under 0.03 eV, or once they are under 0.35 eV/Å and two steps have gained under 0.03 eV.", "check_against_measurements": {"summary": "This method failed its comparison with measurements on such contacts. Against published electron barriers of 28 contacts on ZnO and β-Ga₂O₃, it was 0.57 eV off (root mean square), and 0.28 eV too low on average. The difference between two contacts was 0.75 eV off, which is worse than the 0.25 eV of predicting none, as it makes barriers vary with the metal far more than measured ones do. Compounds and interface energies are unchecked. That comparison came before the search was made to favour stoichiometric faces, and a rerun of most of its cases was still worse than predicting none. The calculated gaps of ZnO and β-Ga₂O₃ are only 2.50 and 4.19 eV, against a measured 3.35 (as quoted in Allen's thesis, University of Canterbury, 2008) and 4.88 (as quoted by Mock et al., Physical Review B 96, 245205, 2017), so hole barriers are probably too low. So these values are this method's, and aren't known to be a real contact's.", "properties": {}}, "notes": ["with one cell, the barrier is that of the arrangement found, and another search could give a different one", "on this polar face the barrier is rough, as the potential's slope in the semiconductor's middle is followed in a straight line to the face", "every interface is clean and at 0 K; the search lets the outer 3 to 4 Å of each crystal mix, which for a reactive metal can take up most or all of the contact, as that may be only 11 Å thick", "the search is short and can miss the lowest arrangement, and the barriers have no image lowering or band bending", "the k-mesh is shifted to leave out the zone's centre, so states at a band's very edge aren't sampled; a negative barrier means that the Fermi level lies in the band, and its size is rough", "VASP supplied the band edges' small steps from the k-mesh to the true extrema, and the spin–orbit shift", "in choosing the cells, any more or less O than a stoichiometric face has was priced at whichever end of the semiconductor's range of chemical potentials favours it least", "the search could add or remove outer atoms, so the element that meets the contact needn't be the one that usually ends this face"], "caution": "Some of these results are doubtful; see the notes after them.", "electron_barrier_eV": -0.06, "hole_barrier_eV": 2.56, "hse06_band_gap_eV": 2.5, "interface_energy_J_per_m2": 0.47, "interface_energy_with_no_reservoir_J_per_m2": 0.99, "values_are": "means over the cells", "cells_without_a_result": 0, "barrier_standard_error_eV": 0.27, "barrier_standard_error_is": "from the 0.27 eV by which such a contact's cells usually scatter", "chemical_potentials_against_the_elements_eV": {"Zn": -1.64, "O": -1.64, "Ta": -0.98, "Pd": -0.33}, "cells": [{"contact_face": "(001)", "contact_strains_percent": [1.8, -2.0], "area_angstrom2": 45.4, "formula": "O46Pd35Ta13Zn45", "electron_barrier_eV": -0.06, "hole_barrier_eV": 2.56, "interface_energy_J_per_m2": 0.47, "rough_electron_barrier_at_the_opposite_face_eV": -0.05, "k_mesh": [6, 4, 1], "largest_force_eV_per_angstrom": 0.055, "relaxation_settled": true, "thickest_mixed_layer_angstrom": 0.8, "contact_atoms": 48, "contact_atoms_over_3.6_angstrom_from_the_semiconductors": 28, "structure_from_the_learned_potential": {"lattice_angstrom": [[0.0, 5.61, 0.0], [-8.097, -2.805, 0.0], [1.889, -2.083, 40.032]], "species": ["Pd", "Pd", "Pd", "Pd", "Pd", "Pd", "Ta", "Ta", "Ta", "O", "O", "Pd", "Pd", "O", "O", "O", "O", "Zn", "Zn", "Zn", "Zn", "Zn", "O", "O", "O", "O", "O", "Zn", "Zn", "Zn", "Zn", "Zn", "O", "O", "O", "O", "O", "Zn", "Zn", "Zn", "Zn", "Zn", "O", "O", "O", "O", "O", "Zn", "Zn", "Zn", "Zn", "Zn", "O", "O", "O", "O", "O", "Zn", "Zn", "Zn", "Zn", "Zn", "O", "O", "O", "O", "O", "Zn", "Zn", "Zn", "Zn", "Zn", "O", "O", "O", "O", "O", "Zn", "Zn", "Zn", "Zn", "Zn", "O", "O", "O", "O", "O", "Zn", "Zn", "Zn", "Zn", "Zn", "O", "O", "O", "O", "O", "Ta", "Zn", "Zn", "Zn", "Zn", "Zn", "Pd", "Pd", "Pd", "Pd", "Pd", "Pd", "Pd", "Pd", "Pd", "Ta", "Ta", "Ta", "Pd", "Pd", "Pd", "Pd", "Pd", "Pd", "Pd", "Pd", "Pd", "Ta", "Ta", "Ta", "Pd", "Pd", "Pd", "Pd", "Pd", "Pd", "Pd", "Pd", "Pd", "Ta", "Ta", "Ta"], "cartesian_positions_angstrom": [[-1.074, 4.23, -14.929], [-1.113, 1.395, -14.891], [-6.487, -1.331, -14.775], [-6.5, 1.483, -14.746], [-3.754, 4.25, -14.677], [-3.763, 1.428, -14.56], [-7.838, -2.698, -12.741], [-5.673, 0.109, -12.699], [-2.205, 2.796, -12.696], [-1.061, 4.377, -12.644], [-0.487, 1.836, -12.621], [-5.123, 2.949, -12.604], [-3.277, -0.051, -12.183], [-6.5, 0.091, -10.954], [-8.032, -2.731, -10.735], [-1.84, 2.851, -10.702], [-4.823, 2.787, -10.409], [-0.078, 2.006, -10.162], [-1.842, 4.847, -10.114], [-3.317, 1.553, -10.114], [-4.53, -0.935, -10.095], [-6.47, 1.91, -10.011], [0.003, 1.895, -8.225], [-1.61, 4.684, -8.185], [-4.848, -0.912, -8.161], [-3.219, 1.826, -8.152], [-6.509, 1.85, -8.091], [-4.84, 2.797, -7.546], [-1.628, 2.809, -7.534], [-0.017, 0.031, -7.506], [-6.476, -0.025, -7.485], [-3.23, -0.011, -7.448], [-6.48, -0.006, -5.534], [-3.236, -0.005, -5.51], [-4.855, 2.805, -5.569], [-0.004, 0.011, -5.551], [-1.619, 2.809, -5.57], [-0.01, 1.874, -4.891], [-4.864, -0.949, -4.891], [-6.474, 1.874, -4.906], [-1.608, 4.668, -4.89], [-3.24, 1.88, -4.898], [0.0, 1.87, -2.929], [-4.858, -0.935, -2.929], [-6.478, 1.87, -2.929], [-1.619, 4.675, -2.929], [-3.239, 1.87, -2.929], [-6.478, 0.0, -2.296], [-3.239, 0.0, -2.296], [-4.858, 2.805, -2.296], [0.0, 0.0, -2.296], [-1.619, 2.805, -2.296], [-6.478, 0.0, -0.316], [-3.239, 0.0, -0.316], [-4.858, 2.805, -0.316], [0.0, 0.0, -0.316], [-1.619, 2.805, -0.316], [0.0, 1.87, 0.316], [-4.858, -0.935, 0.316], [-6.478, 1.87, 0.316], [-1.619, 4.675, 0.316], [-3.239, 1.87, 0.316], [0.0, 1.87, 2.296], [-4.858, -0.935, 2.296], [-6.478, 1.87, 2.296], [-1.619, 4.675, 2.296], [-3.239, 1.87, 2.296], [-6.478, 0.0, 2.929], [-3.239, 0.0, 2.929], [-4.858, 2.805, 2.929], [0.0, 0.0, 2.929], [-1.619, 2.805, 2.929], [-6.488, 0.005, 4.91], [-3.24, -0.006, 4.92], [-4.871, 2.805, 4.924], [0.008, 0.005, 4.909], [-1.61, 2.806, 4.925], [0.012, 1.86, 5.544], [-4.878, -0.926, 5.512], [-6.493, 1.86, 5.544], [-1.604, 4.684, 5.512], [-3.241, 1.872, 5.486], [-1.597, 4.696, 7.507], [-4.884, -0.915, 7.507], [-3.241, 1.874, 7.495], [-8.088, -0.952, 7.537], [-6.491, 1.853, 7.537], [-1.603, 2.809, 8.011], [-4.881, 2.808, 8.012], [-3.242, 0.003, 8.029], [-8.093, -2.801, 8.226], [-6.487, 0.004, 8.225], [-3.242, -0.261, 10.032], [-1.773, 2.939, 10.034], [-4.708, 2.934, 10.035], [-6.672, -0.105, 10.178], [-7.904, 2.698, 10.179], [-3.241, 3.691, 10.91], [-0.178, 3.686, 11.055], [-6.302, -1.92, 11.054], [-0.662, 0.835, 11.624], [-5.812, 0.838, 11.621], [-3.236, 0.837, 11.66], [-1.889, 2.255, 13.272], [-4.585, -0.666, 13.283], [-4.579, 2.253, 13.275], [-1.886, -0.666, 13.287], [-7.288, -0.606, 13.32], [-7.278, 2.199, 13.32], [-5.908, 0.779, 15.236], [-0.564, 0.78, 15.236], [-3.237, 3.584, 15.241], [-3.235, 0.786, 15.241], [-5.954, -2.023, 15.29], [-0.516, 3.588, 15.29], [-4.584, -0.622, 17.256], [-1.888, 2.18, 17.255], [-7.284, 2.182, 17.259], [-4.585, 2.181, 17.257], [-1.889, -0.621, 17.256], [-7.284, -0.622, 17.26], [-5.936, -2.026, 19.264], [-3.238, 0.781, 19.256], [-0.538, 3.582, 19.26], [-0.54, 0.78, 19.268], [-5.932, 0.782, 19.272], [-3.235, 3.587, 19.263], [-7.293, -0.628, 21.269], [-4.574, 2.188, 21.266], [-1.893, -0.623, 21.26], [-7.291, 2.182, 21.267], [-4.578, -0.624, 21.263], [-1.893, 2.183, 21.268], [-0.598, 0.752, 23.287], [-5.898, 0.783, 23.235], [-3.217, 3.61, 23.309], [-3.209, 0.788, 23.29], [-0.57, 3.576, 23.277], [-5.929, -2.022, 23.242]]}, "structure_relaxed_in_r2scan": {"lattice_angstrom": [[0.0, 5.61, 0.0], [-8.097, -2.805, 0.0], [1.935, -2.052, 39.963]], "species": ["Pd", "Pd", "Pd", "Pd", "Pd", "Pd", "Ta", "Ta", "Ta", "O", "O", "Pd", "Pd", "O", "O", "O", "O", "Zn", "Zn", "Zn", "Zn", "Zn", "O", "O", "O", "O", "O", "Zn", "Zn", "Zn", "Zn", "Zn", "O", "O", "O", "O", "O", "Zn", "Zn", "Zn", "Zn", "Zn", "O", "O", "O", "O", "O", "Zn", "Zn", "Zn", "Zn", "Zn", "O", "O", "O", "O", "O", "Zn", "Zn", "Zn", "Zn", "Zn", "O", "O", "O", "O", "O", "Zn", "Zn", "Zn", "Zn", "Zn", "O", "O", "O", "O", "O", "Zn", "Zn", "Zn", "Zn", "Zn", "O", "O", "O", "O", "O", "Zn", "Zn", "Zn", "Zn", "Zn", "O", "O", "O", "O", "O", "Ta", "Zn", "Zn", "Zn", "Zn", "Zn", "Pd", "Pd", "Pd", "Pd", "Pd", "Pd", "Pd", "Pd", "Pd", "Ta", "Ta", "Ta", "Pd", "Pd", "Pd", "Pd", "Pd", "Pd", "Pd", "Pd", "Pd", "Ta", "Ta", "Ta", "Pd", "Pd", "Pd", "Pd", "Pd", "Pd", "Pd", "Pd", "Pd", "Ta", "Ta", "Ta"], "cartesian_positions_angstrom": [[-1.101, 4.196, -14.869], [-1.142, 1.375, -14.786], [-6.535, -1.35, -14.71], [-6.534, 1.477, -14.66], [-3.8, 4.21, -14.609], [-3.8, 1.414, -14.532], [-7.952, -2.638, -12.737], [-5.64, 0.08, -12.669], [-2.131, 2.698, -12.651], [-1.101, 4.347, -12.613], [-0.26, 1.974, -12.258], [-5.239, 2.934, -12.557], [-3.18, -0.024, -12.195], [-6.303, 0.085, -10.835], [-8.099, -2.808, -10.68], [-1.902, 2.861, -10.632], [-4.829, 2.794, -10.394], [-0.038, 2.002, -10.184], [-1.848, 4.832, -10.096], [-3.327, 1.542, -10.104], [-4.511, -0.911, -10.115], [-6.491, 1.923, -10.016], [0.014, 1.908, -8.235], [-1.623, 4.693, -8.149], [-4.838, -0.908, -8.151], [-3.226, 1.821, -8.122], [-6.509, 1.864, -8.07], [-4.841, 2.808, -7.564], [-1.626, 2.809, -7.556], [-0.02, 0.044, -7.522], [-6.465, -0.014, -7.503], [-3.236, -0.011, -7.429], [-6.481, -0.004, -5.533], [-3.236, -0.004, -5.481], [-4.854, 2.807, -5.564], [-0.004, 0.016, -5.547], [-1.616, 2.808, -5.569], [-0.008, 1.878, -4.901], [-4.868, -0.947, -4.899], [-6.473, 1.878, -4.921], [-1.603, 4.667, -4.901], [-3.238, 1.887, -4.909], [0.0, 1.87, -2.929], [-4.858, -0.935, -2.929], [-6.478, 1.87, -2.929], [-1.619, 4.675, -2.929], [-3.239, 1.87, -2.929], [-6.478, 0.0, -2.296], [-3.239, 0.0, -2.296], [-4.858, 2.805, -2.296], [0.0, 0.0, -2.296], [-1.619, 2.805, -2.296], [-6.478, 0.0, -0.316], [-3.239, 0.0, -0.316], [-4.858, 2.805, -0.316], [0.0, 0.0, -0.316], [-1.619, 2.805, -0.316], [0.0, 1.87, 0.316], [-4.858, -0.935, 0.316], [-6.478, 1.87, 0.316], [-1.619, 4.675, 0.316], [-3.239, 1.87, 0.316], [0.0, 1.87, 2.296], [-4.858, -0.935, 2.296], [-6.478, 1.87, 2.296], [-1.619, 4.675, 2.296], [-3.239, 1.87, 2.296], [-6.478, 0.0, 2.929], [-3.239, 0.0, 2.929], [-4.858, 2.805, 2.929], [0.0, 0.0, 2.929], [-1.619, 2.805, 2.929], [-6.488, 0.006, 4.901], [-3.24, -0.004, 4.908], [-4.87, 2.807, 4.915], [0.009, 0.006, 4.901], [-1.609, 2.807, 4.915], [0.013, 1.862, 5.556], [-4.876, -0.923, 5.524], [-6.492, 1.862, 5.556], [-1.603, 4.687, 5.524], [-3.24, 1.874, 5.498], [-1.595, 4.703, 7.503], [-4.885, -0.907, 7.503], [-3.24, 1.874, 7.491], [-8.088, -0.949, 7.532], [-6.488, 1.856, 7.532], [-1.6, 2.814, 8.035], [-4.88, 2.814, 8.036], [-3.24, 0.008, 8.058], [-8.089, -2.794, 8.26], [-6.488, 0.011, 8.26], [-3.24, -0.251, 10.04], [-1.783, 2.942, 10.028], [-4.696, 2.941, 10.029], [-6.68, -0.117, 10.186], [-7.897, 2.688, 10.186], [-3.239, 3.697, 10.923], [-0.194, 3.669, 11.1], [-6.285, -1.942, 11.1], [-0.642, 0.809, 11.661], [-5.836, 0.81, 11.66], [-3.239, 0.836, 11.68], [-1.898, 2.245, 13.257], [-4.588, -0.684, 13.258], [-4.58, 2.242, 13.261], [-1.892, -0.683, 13.26], [-7.292, -0.618, 13.314], [-7.284, 2.186, 13.313], [-5.909, 0.779, 15.22], [-0.571, 0.776, 15.219], [-3.24, 3.589, 15.227], [-3.241, 0.784, 15.261], [-5.962, -2.026, 15.284], [-0.518, 3.58, 15.285], [-4.59, -0.621, 17.256], [-1.892, 2.178, 17.251], [-7.287, 2.183, 17.252], [-4.59, 2.181, 17.25], [-1.892, -0.624, 17.246], [-7.289, -0.622, 17.247], [-5.942, -2.022, 19.267], [-3.237, 0.781, 19.252], [-0.542, 3.586, 19.255], [-0.546, 0.778, 19.27], [-5.936, 0.784, 19.275], [-3.237, 3.586, 19.261], [-7.298, -0.624, 21.279], [-4.576, 2.19, 21.266], [-1.895, -0.624, 21.264], [-7.292, 2.179, 21.266], [-4.583, -0.616, 21.256], [-1.894, 2.183, 21.267], [-0.597, 0.737, 23.298], [-5.894, 0.794, 23.242], [-3.222, 3.619, 23.317], [-3.208, 0.788, 23.281], [-0.578, 3.562, 23.281], [-5.935, -2.014, 23.228]]}}], "notes_on_the_results": {"notes": ["at electron barriers under 0.37 eV the Fermi level is inside r²SCAN's own conduction band, whose electrons may hold the barrier up", "the search could add or remove atoms at the chemical potentials given, as if from a reservoir, and the interface energy includes what that gained; had the two crystals been their only source, with pure elements left over, the same cells would give 0.99 J/m², or less if those elements reacted in turn"]}, "run_times": ["structure search with the learned potential PET-MAD, 2 runs (139 to 155 atoms): 794 to 817 s each on 16 vCPUs (AMD EPYC).", "r²SCAN relaxation in our DFT code (139 atoms): 295 s on 16 vCPUs (AMD EPYC).", "r²SCAN single point in our DFT code (139 atoms): 722 s on 16 vCPUs (AMD EPYC)."]}